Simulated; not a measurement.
{"formula": "WO2", "space_group": "P2_1/c", "property": "electric field gradients and quadrupole couplings", "method": {"name": "r²SCAN+U (U = 3 eV on W)", "program": "dft", "known_error": "In our tests on 74 crystals, none a known magnet or with a U, 83 quadrupole couplings lay typically 10% from the measured ones, but small ones can be far off, and in four salts with nearly degenerate d orbitals Fe's Mössbauer splittings were mostly 1.6 to 3 times too large."}, "notes": ["The gradients are for atoms at rest. Vzz is the tensor's principal value of largest size. A coupling is the size of eQVzz/h, for the isotope's tabulated quadrupole moment Q (Stone, IAEA, INDC(NDS)-0833, 2021). A site's number counts its element's sites in the structure's order.", "Spin–orbit coupling is left out, which can move the gradients at and beside W. In our tests it moved some heavy elements' by next to nothing, and Bi's in Bi₂Se₃ by over half.", "We haven't compared a gradient at W with measurement, so the known error doesn't cover it.", "The gradients are those of the magnetic state, whose order, uneven filling of the orbitals or slight distortion can give a site a gradient or an asymmetry that the structure's symmetry forbids. Where it makes a site's atoms differ, the largest is given. An NQR line leaves out the hyperfine field of that order, which would split it.", "The remaining notes are on the crystal's structure and ground state.", "A real form can lie above another if it is made at high pressure or temperature. DFT can also misrank two forms, as r²SCAN puts rutile above anatase, and hcp Co above bcc.", "The gap in r²SCAN+U may be too narrow, but a U on Mo or W can also open a gap in a crystal that is really a metal.", "The magnetic orders were compared without spin–orbit coupling, which is strong on W, and can change which is lowest.", "r²SCAN+U can choose the wrong magnetic order, or give one to a crystal that really has none.", "A U can give moments to a compound with one d electron that really has none, as it does the metal SrVO₃, and VO₂, whose ions really pair."], "caution": "Some of these results are doubtful; see the notes after them.", "structure": {"cell": {"a": 5.747, "b": 4.896, "c": 5.686, "beta": 121.09}, "sites": [["W", "4e", 0.2359, 0.0082, 0.0148], ["O", "4e", 0.1076, 0.7168, 0.7311], ["O", "4e", 0.3938, 0.1987, 0.8015]], "relaxed_in": "r²SCAN+U (U = 3 eV on W)", "starting_structure": "a calculated one from the Open Quantum Materials Database"}, "values": {"sites": {"W": {"Vzz_1e21_V_per_m2": -22.2, "asymmetry": 0.77}, "O1": {"Vzz_1e21_V_per_m2": -4.49, "asymmetry": 0.74, "Vzz_axis": "at 88° to its shortest bond (to W)", "isotope": "17O", "quadrupole_coupling_size_MHz": 2.78, "highest_NQR_line_MHz": 0.767}, "O2": {"Vzz_1e21_V_per_m2": -3.39, "asymmetry": 0.81, "Vzz_axis": "at 90° to its shortest bond (to W)", "isotope": "17O", "quadrupole_coupling_size_MHz": 2.1, "highest_NQR_line_MHz": 0.572}}}, "ground_state": {"method": "r²SCAN+U", "program": "dft", "energy_above_hull_meV_per_atom": 10, "magnetic_order": "antiferromagnetic", "kind_of_order_is_decided_in_this_method": false}, "notes_on_the_results": {"notes": ["By Löwdin's projections, O1's p orbital along the axis of Vzz holds 1.73 electrons, and the two across it 1.62 each on average; O2's p orbital along the axis of Vzz holds 1.73 electrons, and the two across it 1.65 each on average. These counts move charge from anions to cations, so they compare only between sites with like neighbours, and to about 0.03 electron. In our tests an imbalance of under 0.2 electron followed the gradient poorly.", "Where the asymmetry is near 1, Vzz's sign and axis say little.", "The remaining notes are on the crystal's structure and ground state.", "The crystal lies 10 meV per atom above another structure of this formula, one from the Materials Project in space group P4_2/mnm.", "One compound that might be among its lowest competing phases, W₈O₂₁ (from the Materials Project, space group Pbam, with 116 atoms in its primitive cell), went uncalculated, so the energy above the hull may be too low.", "The lowest calculated mixture of competing phases rests on the fitted energy of W, with which that metal's compounds are usually off by 0.1 eV for each of its atoms, and seldom by over 0.3. Alloys and other metal-rich compounds of W are left out in r²SCAN+U, and one of them might lower the mixture.", "The magnetic order is undecided, since a last start reached a state below the one that is given, and no other orders were tried there.", "Relaxed from the opposed order's symmetrised structure, with the net moment held at 8 μB in the primitive cell, the crystal reaches a state with parallel spins that lies 29 meV per W below the state that is given.", "The electrons with a U may settle in several states, and this is the lowest that a search found in this cell.", "A U works against bonds between atoms of Mo or W, and favours moments in their place: in our tests with r²SCAN, it removed the pairs of MoO₂'s measured structure, and took the real La₂Mo₂O₇ from 9 to 67 meV per atom above the hull. This crystal has such bonds, so its energy above the hull is probably too high. Here such atoms have moments and lie near enough to bond, so those moments, the structure and any gap may be false."]}, "run_times": {"this_property": ["r²SCAN+U single point with electric field gradients (24 atoms, 144 k-points, spin-polarised): 36 s on 16 vCPUs (AMD EPYC).", "r²SCAN+U single point (24 atoms, 144 k-points, spin-polarised): 46 s on 16 vCPUs (AMD EPYC).", "Together these used 22 vCPU-minutes."]}}